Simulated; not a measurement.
{"formula": "Y3Pd3Ag2", "space_group": "P6_3/mcm", "property": "Bader charges", "method": {"name": "r²SCAN, with Bader's analysis of the density", "program": "our DFT code", "known_error": "In our tests on over 100 crystals, our DFT code's and VASP's mean charges of an element differed by 0.01 e in the median, and by about 0.3 e at most, in perchlorates, where our DFT code's match a calculation with all the electrons."}, "notes": ["A Bader charge is not an oxidation state: in a salt it's usually smaller, and in an alloy it also counts how the atoms share the space.", "Our own script averages the atoms' charges, and gives any maximum of the density on a bond between two like atoms of a non-metal or metalloid to those atoms.", "Electrons between the atoms, as in an electride, count as an atom's unless the density has a maximum there."], "structure": {"cell": {"a": 8.403, "c": 5.625}, "sites": [["Y", "6g", 0.2833, 0, 0.25], ["Pd", "6g", 0.62, 0, 0.25], ["Ag", "4d", "1/3", "2/3", 0]], "relaxed_in": "r²SCAN", "starting_structure": "a calculated one from the Alexandria database"}, "values": {"mean_charges_e": {"Y": 1.62, "Pd": -1.43, "Ag": -0.29}, "mean_basin_volumes_Å3": {"Y": 17.2, "Pd": 27.0, "Ag": 19.7}}, "ground_state": {"method": "r²SCAN", "program": "our DFT code", "energy_above_hull_meV_per_atom": 91, "magnetic_order": "none"}, "run_times": {"this_property": ["Our DFT code, r²SCAN single point with Bader charges (16 atoms, 324 k-points): 24 s on 4 vCPUs (AMD EPYC)."]}}